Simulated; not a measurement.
{"formula": "Hf7TiO16", "space_group": "P1", "property": "doping limits", "method": {"name": "r²SCAN supercells of the charged native defects, at one k-point, corrected for their size, and set against HSE06's band edges", "program": "VASP 6.6.1, with our DFT code for the band edges and the permittivity, and pydefect 0.10.1 for the correction", "known_error": "Where two crystals' limits differed by 0.75 eV or more, the one with the lower value had reached the higher measured carrier density in 26 of 26 p-type pairs, mostly against three oxides, and 36 of 47 n-type ones, and in wide gaps the limits can be too hopeful by 0.7 eV or more."}, "notes": ["The limits are from vacancies of Hf, Ti and O; interstitial Hf, Ti and O; the antisites O on Hf, O on Ti, Hf on O and Ti on O. Of the sites of Hf and O, only three each were calculated. Net charges are in brackets, with any spin. With its electrons paired, each is taken at its usual charges, or, if it has none, at growing charges of both signs, up to one that is too great for it, and beyond 4 only as far as its ions' full charges lead. Unpaired electrons are tried where one of those states has a level for them. A listed state needn't be the defect's stable one anywhere in the gap, and at a high charge may include carriers that the host traps beside it. The supercell has 96 atoms, and its images lie 10.1 Å apart. There, at one mean-value k-point, away from Γ, VASP relaxed 112 defect structures with PBEsol, and then, with r²SCAN, each defect's best at each charge that it held. A relaxation stops, often at its first step in the second functional, once it is predicted to gain under 4 meV more in the first or 8 meV in the second, and that gain is counted. One that runs out of steps may have up to 50 meV left. The size correction (after Kumagai and Oba) uses a static permittivity of 22 to 30 by axis.", "A limit is the Fermi level at which the first of these native defects costs nothing, and says nothing of whether a dopant dissolves or is shallow.", "The remaining notes are on the crystal's structure and ground state.", "In a wide-gap oxide of Ti, V, Nb, Ta, Mo or W, the gap in r²SCAN is typically 0 to 15% below the measured edge of absorption, by our tests."], "caution": "Some of these results are doubtful; see the notes after them.", "values": {"host_band_gap_eV": 4.75, "p_type_limit_above_valence_band_eV": 1.08, "n_type_limit_below_conduction_band_eV": 0.06, "growth_for_these_limits": "the best for each doping", "are_only_lower_bounds": true}, "structure": {"cell": {"a": 7.06, "b": 7.124, "c": 7.235, "alpha": 118.87, "beta": 119.17, "gamma": 90.49}, "sites": [["Hf", "1a", 0, 0, 0], ["Hf", "1a", 0.0075, 0.5163, 0.0634], ["Hf", "1a", 0.0269, 0.5351, 0.5632], ["Hf", "1a", 0.4781, 0.4805, 0.4979], ["Hf", "1a", 0.4913, 0.5043, 0.9958], ["Hf", "1a", 0.5164, 0.0303, 0.5565], ["Hf", "1a", 0.9709, 0.9864, 0.4948], ["Ti", "1a", 0.5167, 0.0335, 0.071], ["O", "1a", 0.0901, 0.3517, 0.2545], ["O", "1a", 0.1578, 0.5201, 0.8902], ["O", "1a", 0.1704, 0.915, 0.8098], ["O", "1a", 0.2937, 0.1664, 0.6597], ["O", "1a", 0.3516, 0.706, 0.3921], ["O", "1a", 0.3646, 0.1249, 0.3001], ["O", "1a", 0.3793, 0.6273, 0.7487], ["O", "1a", 0.4819, 0.3355, 0.1593], ["O", "1a", 0.5891, 0.8594, 0.2433], ["O", "1a", 0.6491, 0.0246, 0.9026], ["O", "1a", 0.6568, 0.4096, 0.7998], ["O", "1a", 0.8001, 0.6686, 0.6678], ["O", "1a", 0.8363, 0.2129, 0.3938], ["O", "1a", 0.8638, 0.6293, 0.3029], ["O", "1a", 0.8755, 0.1294, 0.7555], ["O", "1a", 0.9851, 0.8443, 0.1669]], "relaxed_in": "r²SCAN", "starting_structure": "an ordered model of a disordered alloy, made by putting other elements into a structure from the Materials Project or the Crystallography Open Database and relaxing it with the learned potential PET-OMat"}, "ground_state": {"method": "r²SCAN", "program": "our DFT code", "energy_above_hull_meV_per_atom": 38, "magnetic_order": "none"}, "notes_on_the_results": {"notes": ["Aligned by the mean electrostatic potential, HSE06's valence-band top lies 0.70 eV below r²SCAN's, and its conduction-band bottom 0.61 eV above r²SCAN's, whose gap is 3.43 eV with the supercell's settings. These values leave out spin–orbit coupling, which hardly changes the ground state's gap. HSE06 can make a gap this wide too narrow, and both limits too hopeful. In our tests the limits were up to 0.7 eV too hopeful in main-group oxides and nitrides, and the gaps fell shortest in salts, while those of titanates and a tantalate were about right. The chemical potentials are bounded by the crystal's competing phases, calculated in our DFT code with r²SCAN at 0 K, and by O₂ at 1000 K and 1 bar, with free energies from CODATA and the NIST-JANAF tables. Any lower form of its own formula is ignored. These energies put the crystal 38 meV per atom above its competing phases of other formulas, so it is taken as level with them, which narrows the chemical potentials' range or fixes them.", "p-type limit: 1.08 eV, counted from the valence-band top into the gap. With the Fermi level there, the O vacancy (2+) costs nothing. This is with chemical potentials, counted from the elements at 0 K, of −9.21 eV for Hf, −7.78 eV for Ti and −1.10 eV for O, in equilibrium with O₂ gas at 1000 K and 1 bar, solid HfO₂ from the Materials Project and solid TiO₂ from the Materials Project.", "In that growth, with the Fermi level at the valence-band top, the formation energies, in the order in which the donors would pin it, are −2.16 eV for the O vacancy (2+), −6.44 eV for Ti on O (6+), −4.01 eV for interstitial Ti (4+), −4.96 eV for Hf on O (6+), −3.61 eV for Ti on O (5+, spin 1/2), −2.30 eV for interstitial Hf (4+), −1.19 eV for interstitial Ti (3+, spin 1/2), −0.33 eV for Hf on O (5+, spin 1/2), −0.17 eV for Ti on O (4+), 2.79 eV for Hf on O (4+), 5.14 eV for O on Hf (4+), 4.05 eV for Ti on O (3+, spin 1/2), 5.33 eV for O on Hf (3+, spin 1/2), 6.66 eV for Hf on O (3+, spin 1/2), 5.83 eV for O on Hf (2+), 7.89 eV for Ti on O (2+), 10.49 eV for Hf on O (2+), 6.08 eV for O on Hf (+, spin 1/2) and 7.12 eV for O on Ti (+, spin 1/2). For a lower form of Hf on O (4+) there is only a rough estimate from PBEsol, by which it would pin the Fermi level later. Around the O vacancy (2+), its 3 nearest Hf (at first 2.08 to 2.19 Å away) move about 0.25 Å outwards, its nearest Ti (at first 2.24 Å away) moves about 0.1 Å outwards, and its 3 nearest O (at first 2.49 to 2.53 Å away) move about 0.2 Å inwards.", "n-type limit: 0.06 eV, counted from the conduction-band bottom into the gap. With the Fermi level there, the Ti vacancy (4−) costs nothing. By HSE06's edges that is too near the edge to tell whether n-type doping is hindered. This is with chemical potentials, counted from the elements at 0 K, of −3.40 eV for Hf, −1.98 eV for Ti and −4.00 eV for O, in equilibrium with solid HfO₂ from the Materials Project, solid TiO₂ from the Materials Project and solid Ti₅O₉.", "In that growth, with the Fermi level at the conduction-band bottom, the formation energies, in the order in which the acceptors would pin it, are −0.22 eV for the Ti vacancy (4−), −0.12 eV for the Hf vacancy (4−), 0.14 eV for interstitial O (2−), 0.60 eV for O on Hf (6−), 3.33 eV for O on Hf (5−, spin 1/2), 2.80 eV for the Ti vacancy (3−, spin 1/2), 2.95 eV for the Hf vacancy (3−, spin 1/2), 4.80 eV for O on Ti (4−), 5.33 eV for O on Hf (4−), 7.10 eV for O on Ti (3−, spin 1/2), 7.99 eV for O on Hf (3−, spin 1/2), 3.29 eV for interstitial O (−, spin 1/2), 9.67 eV for O on Ti (2−), 10.02 eV for O on Hf (2−), 12.69 eV for O on Ti (−, spin 1/2) and 13.11 eV for O on Hf (−, spin 1/2). Around the Ti vacancy (4−), its 6 nearest O (at first 1.84 to 2.24 Å away) move by 0.1 to 0.4 Å outwards.", "O on Ti (2+) is left out, since it doesn't hold that charge here, and takes electrons from the valence band or from distant atoms. O on Ti (6−), O on Ti (5−), Hf on O (2−), Hf on O (−), Ti on O (2−) and Ti on O (−) are left out, since each doesn't hold that charge here, and gives electrons to the conduction band or to distant atoms. Interstitial Hf (3+) is left out, since it gave no energy, so a limit may in truth lie deeper in the gap. Whether a defect holds a charge was tested only in PBEsol or r²SCAN, so a state that is left out might be held with the Fermi level between r²SCAN's band edge and HSE06's. The n-type limit lies beyond r²SCAN's own band edge, so such a state could pin the Fermi level sooner. Ti on Hf wasn't calculated, being neutral at the ions' usual charges. But such an added ion may take another charge, so a limit may be too hopeful. One of the runs for each of O on Hf (4−), O on Ti (6−) and Hf on O (2−) gave no usable energy, so a cheaper form may have been missed.", "A self-trapped electron in the perfect crystal, which isn't counted here, costs nothing with the Fermi level 0.85 eV below the conduction-band bottom, so by this method it pins the Fermi level there first."]}, "run_times": {"this_property": ["Our DFT code, r²SCAN single point (24 atoms, 48 k-points): 14 s on 16 vCPUs (AMD EPYC).", "Our DFT code, HSE06 single point with band energies (24 atoms, 3×3×3 k-mesh, bands at 2 k-points): 3.2 min on 16 vCPUs (AMD EPYC).", "Our DFT code, r²SCAN single point with band energies (24 atoms, 4×4×4 k-mesh, bands at 4 k-points): 16 s on 16 vCPUs (AMD EPYC).", "Our DFT code, r²SCAN DFPT Γ-point phonons, permittivity and Born charges with their ground state (24 atoms, 48 k-points, further k-points of its own for the field's response): 3.3 min on 16 vCPUs (AMD EPYC).", "pydefect, finite-size charge corrections, 143 runs: 2 to 4 s each on 4 vCPUs, summing to 6.3 min.", "Its runs, timed or not, include those on the perfect crystal, and any on an element, but not those behind its hull of competing phases."]}}